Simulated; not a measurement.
{"property": "formation energy and charge levels of a defect in a 2D semiconductor or insulator", "host": "monolayer GeSe (puckered)", "formula": "GeSe", "defect": "an adatom of N", "symbol": "N_ad", "series": ["Adatoms on monolayer GeSe, with what is put in changing", "Monolayers with N as an adatom, with the host changing"], "method": "Plane-wave PAW DFT in our DFT code, on a free-standing monolayer that repeats only in its plane, with no symmetry and no vibrations. r²SCAN+rVV10 made 133 rough relaxations in a cell of 48 sites at one k-point, from different sites, remade bonds, random moves and net spins, and from the lowest neutral shapes among 120 relaxations in a learned potential. The search had no starts from the learned potential PET-MAD. In 3,051 other cases its starts gave a neutral form over 0.1 eV (4% of a typical gap) below the other first starts' in 1.0%, and such a form of another defect in 2.4%. That test covered only neutral states. r²SCAN+rVV10 relaxed the lowest few at each charge in the main cell of 100 sites at Γ, and HSE06, which has no dispersion here, relaxed the lowest few of those, and each charge's shape at the next. r²SCAN+rVV10 also tried HSE06's lowest. rev-vdW-DF2 relaxed only r²SCAN+rVV10's lowest, or failing that HSE06's. Each of these three functionals has its own lattice, which is held. Forces were brought under 0.025 eV/Å. The charges from −2 to +2 were tried. The screened hybrid is a single point on HSE06's structure. It is r²SCAN with a share of exact exchange that follows the sheet's calculated screening, from 8% at short range to 100% at long range. Spin–orbit coupling is only in the values that name it, which are single points with any moment along the normal. Each listed charge's lowest state in the main cell was tested by our DFT code's search for lower electronic states. A charged cell is corrected to a lone defect by our own form of the dielectric-slab correction (after Komsa and others, Phys. Rev. X 4, 031044), with r²SCAN+rVV10's static polarisabilities and the far atoms' potentials.", "lab_check_and_known_error": "This kind missed its lab check for levels, sites and ionisation energies, and passed it for the type of doping. The levels were measured by tunnelling in Mo and W dichalcogenides on substrates, while these sheets are free, and are themselves uncertain by 0.1 to 0.35 eV. With spin–orbit shifts added, HSE06's one-electron levels missed 21 measured depths by 0.30 eV on average (14% of the gap, against a mark of 10%), mostly by being shallower, and ordered 87% of clearly different pairs rightly. Its charge transition levels missed 12 by 0.29 eV (15%), the screened hybrid's by 0.27 (14%), and both ordered only 55% rightly. HSE06 had the measured type of doping in 24 of 26 cases, and the site, shape or spin in 10 of 14, some of them measured on thicker crystals, and two hosts' ionisation energies missed by 3% on average. Before doubtful measurements were set aside those were 25 of 29, 10 of 15 and, for three hosts, 6%. No formation energy was checked against a measurement. In r²SCAN+rVV10, and mostly in Mo and W dichalcogenides, a cell about twice as large moved formation energies and levels by 0.02 eV on average (under 1% of the mean energy or gap), though a shallow carrier's can move by 0.2. In that functional VASP repeated 49 formation energies to 0.02 eV on average (0.7% of their mean size), and 99 levels to under 0.01 eV (0.3% of the gap). In 59 cases from across this kind, a search with three times the starts found an HSE06 state that was over 0.1 eV lower (4% of a typical gap) at 10 of 195 charges, by up to 0.85 eV, though at none in a Mo or W dichalcogenide.", "definitions": "A defect counts as named while its guests stay near their sites and no other atom leaves its own by most of a bond. Other defects of the same atoms, such as swaps, weren't searched in full. Charge transition levels are thermodynamic, between the lowest shapes and spins found at each charge, and include the weakly screened energy of charging a sheet in vacuum. Of the band gaps, only the screened hybrid's and G₀W₀'s have that energy too, so a level just beyond another method's edge (a negative depth) can be inside a free sheet's gap. The screened hybrid's depths can be a few tenths of an eV too large, as its gap is mostly wider than G₀W₀'s and lacks spin–orbit coupling. A substrate or a dielectric would narrow the gap, and make donors and acceptors shallower. A carrier spreads over the cell if its mean weight on the outer half of the atoms is over 60% of that on all. A charge that is only such a carrier isn't counted, and a method that doesn't hold a charge has no value for its levels. A defect that is positive at mid-gap acts as a donor, and one that is negative as an acceptor, while a neutral one may still be a deep trap. There two charges are given where a level lies within 0.1 eV, and a neutral defect's spread carrier counts as given up. The screening length is 2π times the in-plane polarisability. One-electron levels are Kohn–Sham eigenvalues above that method's valence band, aligned by the far atoms with no charge correction. They're among the ten bands on either side of the last filled one, less those that spread over the cell. Without spin or spin–orbit coupling each holds two electrons. HSE06's solid reservoirs have r²SCAN+rVV10's cells, which are scaled to its own minimum unless they hold layers, chains or molecules. In a limit that is rich in one of the host's elements, the monolayer sets the other's, and no further compound is considered. A method in which the monolayer is unstable against its elements has no such limits. Heights count from the bent sheet, and nearest atoms are in Å from the defect's middle, with z along the normal. Moments are Hirshfeld's. A small v is a vacancy.", "notes": ["In HSE06 and r²SCAN+rVV10 neutral N_ad is metastable, since the same atoms are lower as another defect, which is described at the end. No barrier between them was calculated, and no other neutral value is of that form.", "N_ad(+1) ended with another shape in rev-vdW-DF2 than it started with.", "N_ad(0) ended with another shape in rev-vdW-DF2 than it started with.", "N_ad(-1) ended with another shape in rev-vdW-DF2 than it started with.", "In r²SCAN+rVV10 the level to the charge +2 lies well inside the valence band, and isn't listed.", "In r²SCAN+rVV10 the level to the charge -2 lies well inside the conduction band, and isn't listed."], "host_values": {"lattice_constants_Å": {"HSE06": [3.798, 4.605], "r²SCAN+rVV10": [3.765, 4.633], "rev-vdW-DF2": [3.96, 4.285]}, "bonds_in_HSE06_Å": {"Ge–Se": [2.52, 2.57]}, "band_gap_eV": {"HSE06": 1.91, "screened hybrid": 2.65, "r²SCAN+rVV10": 1.61, "rev-vdW-DF2": 1.19, "r²SCAN+rVV10 with spin–orbit coupling": 1.57, "G₀W₀ from r²SCAN, on HSE06's structure": 2.65}, "valence_band_from_the_vacuum_eV": {"HSE06": -5.12, "screened hybrid": -5.51, "r²SCAN+rVV10": -4.99, "rev-vdW-DF2": -4.71, "r²SCAN+rVV10 with spin–orbit coupling": -4.97}, "static_screening_length_in_r²SCAN+rVV10_Å": 46.0, "carriers_trapped_by_the_perfect_sheet": {"about": "In the same cells and methods, the sheet with no defect was searched for a pair of holes or of electrons that traps itself, from joined atoms and broken bonds, and in HSE06 for a single carrier, from a few distortions. A positive depth means that they are lower trapped than in the band, and a negative one that the state is metastable. No barrier to trapping was calculated, and none of this was checked against a measurement.", "states": [{"carriers": "an electron", "structure_in_HSE06": "No bond is made or broken. The largest moment is 0.23 μB, on Ge.", "transition": "(0/-1)", "below_the_conduction_band_eV": {"HSE06": -0.34, "screened hybrid": 0.04}}, {"carriers": "two electrons", "structure_in_HSE06": "Of the host's atoms, these have drawn together: Ge–Ge from 3.94 to 2.61 Å, Ge–Se from 3.45 to 2.61 Å and Ge–Se from 3.45 to 2.74 Å. Of the host's atoms, these have drawn apart: Ge–Se from 2.57 to 3.12 Å, Ge–Se from 2.57 to 3.16 Å and Ge–Se from 2.57 to 3.47 Å. The sheet bends by 0.3 Å across the cell.", "transition": "(0/-2)", "below_the_conduction_band_eV": {"HSE06": -0.17, "screened hybrid": 0.22, "r²SCAN+rVV10": -0.33}}]}, "formation_energy_eV_per_formula_unit": {"HSE06": -0.36, "r²SCAN+rVV10": -0.17, "rev-vdW-DF2": -0.29}}, "formation_energy_when_neutral_eV": {"caution": "Some of these results are doubtful; see the notes after them.", "from N₂ gas": {"HSE06": 2.65, "r²SCAN+rVV10": 2.4, "rev-vdW-DF2": 2.06}, "notes_on_the_results": {"caution": ["In rev-vdW-DF2 a carrier spreads over the cell, unlike in HSE06. At the charge 0 the same atoms were 0.2 eV lower as another defect, in HSE06, which isn't counted."]}}, "energy_released_as_the_free_neutral_atom_joins_the_sheet_eV": {"HSE06": 2.25, "r²SCAN+rVV10": 2.4, "rev-vdW-DF2": 3.1}, "charge_with_the_Fermi_level_at_mid_gap": {"HSE06": "-1", "screened hybrid": "-1", "r²SCAN+rVV10": "-1", "rev-vdW-DF2": "-1"}, "charges_stable_within_the_gap": {"HSE06": [1, 0, -1], "screened hybrid": [1, 0, -1]}, "charge_transition_levels": [{"transition": "(+1/0)", "caution": "Some of these results are doubtful; see the notes after them.", "from_the_vacuum_eV": {"HSE06": -4.64, "screened hybrid": -4.8, "r²SCAN+rVV10": -4.81, "rev-vdW-DF2": -5.02, "r²SCAN+rVV10 with spin–orbit coupling": -4.81}, "above_the_valence_band_eV": {"HSE06": 0.48, "screened hybrid": 0.72, "r²SCAN+rVV10": 0.17, "rev-vdW-DF2": -0.31, "r²SCAN+rVV10 with spin–orbit coupling": 0.16}, "below_the_conduction_band_eV": {"HSE06": 1.43, "screened hybrid": 1.94, "r²SCAN+rVV10": 1.43, "rev-vdW-DF2": 1.49, "r²SCAN+rVV10 with spin–orbit coupling": 1.41}, "notes_on_the_results": {"caution": ["In rev-vdW-DF2 a carrier spreads over the cell, unlike in HSE06. At the charge 0 the same atoms were 0.2 eV lower as another defect, in HSE06, which isn't counted."]}}, {"transition": "(0/-1)", "caution": "Some of these results are doubtful; see the notes after them.", "from_the_vacuum_eV": {"HSE06": -4.61, "screened hybrid": -4.61, "r²SCAN+rVV10": -4.56, "rev-vdW-DF2": -4.39, "r²SCAN+rVV10 with spin–orbit coupling": -4.55}, "above_the_valence_band_eV": {"HSE06": 0.51, "screened hybrid": 0.9, "r²SCAN+rVV10": 0.43, "rev-vdW-DF2": 0.32, "r²SCAN+rVV10 with spin–orbit coupling": 0.42}, "below_the_conduction_band_eV": {"HSE06": 1.4, "screened hybrid": 1.75, "r²SCAN+rVV10": 1.18, "rev-vdW-DF2": 0.87, "r²SCAN+rVV10 with spin–orbit coupling": 1.15}, "notes_on_the_results": {"caution": ["In rev-vdW-DF2 a carrier spreads over the cell, unlike in HSE06. At the charge 0 the same atoms were 0.2 eV lower as another defect, in HSE06, which isn't counted."]}}], "agreement_of_the_methods": "HSE06, r²SCAN+rVV10 and rev-vdW-DF2 agree on the sign of the formation energy from the elements, and span 0.59 eV, or 22% of the largest. HSE06, screened hybrid, r²SCAN+rVV10 and rev-vdW-DF2 agree on its charge at mid-gap. From the vacuum, the 4 functionals' (+1/0) levels span 0.38 eV, or 20% of HSE06's gap. From the vacuum, the 4 functionals' (0/-1) levels span 0.22 eV, or 12% of HSE06's gap.", "states": [{"charge": 1, "method": "HSE06", "net_spin_μB": 0, "structure": "One N lies 0.34 Å beyond the sheet's outer plane of atoms, in a hollow, with 1 Se at 1.84 Å and 2 Ge at 1.87 and 2.03 Å. Of the host's atoms, these have drawn apart: Ge–Se from 2.57 to 3.33 Å. The sheet bends by 0.4 Å across the cell.", "Bader_charges_e": ["N -1.34"], "one_electron_levels_in_the_gap_eV": {"HSE06": ["1.57: empty, 55% on Ge, 39% on Se, 6% on N"], "r²SCAN+rVV10 with spin–orbit coupling": ["1.10 (×2): empty"]}, "charge_correction_eV": 0.59, "nearest_atoms": ["N 0.00 0.00 1.26", "Se 0.22 1.64 0.46", "Ge -1.12 -1.25 0.44", "Ge 1.84 -0.88 1.28", "Se 0.45 -3.01 0.91", "Se -1.41 -0.57 -1.82", "Se 2.29 -0.57 -1.27", "Ge 0.57 1.07 -2.03", "Se -3.37 1.65 0.85", "Ge -1.61 3.44 1.09"]}, {"charge": 0, "method": "HSE06", "net_spin_μB": 1, "structure": "One N lies 0.33 Å beyond the sheet's outer plane of atoms, in a hollow, with 1 Se at 1.82 Å and 2 Ge at 1.94 and 1.98 Å. Of the host's atoms, these have drawn apart: Ge–Se from 2.57 to 3.30 Å. The sheet bends by 0.3 Å across the cell.", "largest_moments_μB": ["Ge 0.26", "Se 0.21", "N 0.13", "Se 0.08", "Se 0.05"], "Bader_charges_e": ["N -1.35"], "one_electron_levels_in_the_gap_eV": {"HSE06": ["0.81: down, empty, 47% on Se, 43% on Ge, 10% on N"], "r²SCAN+rVV10 with spin–orbit coupling": ["0.46: empty"]}, "nearest_atoms": ["N 0.00 0.00 1.39", "Se 0.10 1.57 0.47", "Ge -1.46 -1.19 0.93", "Ge 1.68 -1.04 1.31", "Se 0.13 -3.10 1.19", "Se 2.03 -0.80 -1.27", "Se -1.66 -0.79 -1.53", "Ge 0.25 0.80 -2.00", "Ge -1.84 3.25 1.13", "Ge 2.16 3.23 1.17", "Se -3.60 1.44 0.93"], "next_states_found": [{"higher_by_eV": {"HSE06": 0.1}, "net_spin_μB": 1, "structure": "One N lies 0.33 Å beyond the sheet's outer plane of atoms, in a hollow, with 1 Se at 1.81 Å and 2 Ge at 1.94 Å. Of the host's atoms, these have drawn apart: Ge–Se from 2.57 to 3.37 Å (×2). The sheet bends by 0.3 Å across the cell."}, {"higher_by_eV": {"HSE06": 0.12}, "net_spin_μB": 1, "structure": "One N lies 0.22 Å beyond the sheet's outer plane of atoms, in a hollow, with 1 Se at 1.83 Å and 2 Ge at 1.93 Å. Of the host's atoms, these have drawn apart: Ge–Se from 2.57 to 3.21 Å and Ge–Se from 2.57 to 3.22 Å."}]}, {"charge": -1, "method": "HSE06", "net_spin_μB": 0, "structure": "One N lies 0.34 Å beyond the sheet's outer plane of atoms, in a hollow, with 1 Se at 1.81 Å and 2 Ge at 1.95 Å. Of the host's atoms, these have drawn apart: Ge–Se from 2.57 to 3.34 Å and Ge–Se from 2.57 to 3.35 Å. The sheet bends by 0.2 Å across the cell.", "Bader_charges_e": ["N -1.42"], "one_electron_levels_in_the_gap_eV": {"HSE06": [], "r²SCAN+rVV10 with spin–orbit coupling": []}, "charge_correction_eV": 0.55, "nearest_atoms": ["N 0.00 0.00 1.59", "Se 0.00 1.52 0.62", "Ge -1.59 -1.11 1.49", "Ge 1.59 -1.11 1.49", "Se 0.00 -3.18 1.44", "Se 1.85 -0.90 -1.12", "Se -1.85 -0.90 -1.12", "Ge 0.00 0.63 -1.82", "Ge 1.99 3.19 1.24", "Ge -1.99 3.19 1.24"], "next_states_found": [{"higher_by_eV": {"HSE06": 0.16}, "net_spin_μB": 0, "structure": "One N lies 0.12 Å beyond the sheet's outer plane of atoms, in a hollow, with 1 Se at 1.88 Å and 2 Ge at 1.90 Å. Of the host's atoms, these have drawn apart: Ge–Se from 2.57 to 3.22 Å and Ge–Se from 2.57 to 3.23 Å. The sheet bends by 0.2 Å across the cell."}]}], "lowest_neutral_shapes_of_the_search": [{"method": "r²SCAN+rVV10, roughly, in the small cell", "above_the_lowest_eV": 0.0, "net_spin_μB": 1, "structure": "One N lies 0.22 Å beyond the sheet's outer plane of atoms, in a hollow, with 1 Se at 1.85 Å and 2 Ge at 1.92 Å. Of the host's atoms, these have drawn apart: Ge–Se from 2.56 to 3.21 Å and Ge–Se from 2.56 to 3.22 Å."}, {"method": "r²SCAN+rVV10, roughly, in the small cell", "above_the_lowest_eV": 0.01, "net_spin_μB": 1, "structure": "One N lies 0.33 Å beyond the sheet's outer plane of atoms, in a hollow, with 1 Se at 1.83 Å and 2 Ge at 1.95 and 1.98 Å. Of the host's atoms, these have drawn apart: Ge–Se from 2.56 to 3.19 Å. The sheet bends by 0.2 Å across the cell."}, {"method": "r²SCAN+rVV10, roughly, in the small cell", "above_the_lowest_eV": 0.36, "net_spin_μB": 1, "structure": "One N lies 0.71 Å beyond the sheet's outer plane of atoms, bridging two atoms, with 2 Ge at 1.81 and 1.92 Å. Of the host's atoms, these have drawn apart: Ge–Se from 2.56 to 3.50 Å."}, {"method": "r²SCAN+rVV10, roughly, in the small cell", "above_the_lowest_eV": 0.53, "net_spin_μB": 1, "structure": "One N lies 0.58 Å beyond the sheet's outer plane of atoms, bridging two atoms, with 1 Se at 1.78 Å and 1 Ge at 1.82 Å. Of the host's atoms, these have drawn apart: Ge–Se from 2.56 to 3.23 Å."}], "the_same_neutral_atoms_as_another_defect": {"lower_by_eV": {"HSE06": 0.21, "r²SCAN+rVV10": 0.31}, "method": "HSE06", "net_spin_μB": 1, "structure": "One N lies 0.46 Å from the sheet's middle plane, in a hollow, with 1 Se at 1.84 Å and 2 Ge at 1.87 and 1.91 Å. Of the host's atoms, these have drawn apart: Ge–Se from 2.52 to 3.28 Å. The sheet bends by 0.5 Å across the cell."}, "run_times": ["r²SCAN+rVV10 single point in our DFT code (48 atoms): 20 s on 4 vCPUs (AMD EPYC).", "r²SCAN+rVV10 rough relaxations of the search, up to eight in turn, in our DFT code, 25 runs (49 atoms): 106 to 5,723 s each on 4 vCPUs (AMD EPYC 9755).", "relaxations with a learned potential, and not DFT (49 atoms): 8 s on one shared H100.", "r²SCAN+rVV10 single point in our DFT code, 5 runs (100 to 101 atoms): 56 to 249 s each on 16 vCPUs (AMD EPYC, AMD EPYC 9755, Intel Xeon).", "r²SCAN+rVV10 relaxation in our DFT code, 15 runs (101 atoms): 182 to 1,080 s each on 16 vCPUs (AMD EPYC 9755, Intel Xeon 6975P-C).", "HSE06 single point in our DFT code (100 atoms): 16 s on one H200.", "HSE06 relaxation in our DFT code, 11 runs (101 atoms): 16 to 42 s each on one H100.", "r²SCAN+rVV10 search for a lower electronic state in our DFT code, 6 runs (101 atoms): 386 to 563 s each on 16 vCPUs (AMD EPYC 9755).", "HSE06 search for a lower electronic state in our DFT code, 4 runs (101 atoms): 44 to 56 s each on one H100.", "screened hybrid single point in our DFT code (100 atoms): 41 s on one H200.", "screened hybrid single point with a search for a lower electronic state in our DFT code, 3 runs (101 atoms): 60 to 137 s each on one H100.", "rev-vdW-DF2 single point in our DFT code (100 atoms): 39 s on 16 vCPUs (AMD EPYC).", "rev-vdW-DF2 relaxation with a search for a lower electronic state in our DFT code, 3 runs (101 atoms): 222 to 817 s each on 16 vCPUs (AMD EPYC 9755).", "r²SCAN+rVV10 spin–orbit single point in our DFT code (100 atoms): 13 s on one H200.", "r²SCAN+rVV10 spin–orbit single point with a search for a lower electronic state in our DFT code, 3 runs (101 atoms): 16 to 44 s each on one H100."]}